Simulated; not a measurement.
{"formula": "Y3NiAl", "space_group": "Pnma", "property": "plasma frequency and Fermi velocity", "method": {"name": "r²SCAN", "program": "The DFT code and BoltzTraP2 26.3.1", "known_error": "In our tests on 28 metals, its plasma frequencies missed the measured ones by 13% in the median and were mostly too high, most of all in the magnets Fe and FeSn, at 1.7 and 2.6 times the measured."}, "notes": ["BoltzTraP2 interpolated the bands from 517 irreducible k-points. The sums over the Fermi surface are at 300 K, without spin–orbit coupling. The plasma frequency is Drude's, unscreened. All electrons are taken to have one mean free path λ, which isn't calculated. Correlations that make electrons heavier are left out."], "structure": {"cell": {"a": 11.458, "b": 3.785, "c": 11.314}, "sites": [["Y", "4c", 0.0362, 0.25, 0.119], ["Y", "4c", 0.3131, 0.25, 0.197], ["Y", "4c", 0.4193, 0.25, 0.884], ["Ni", "4c", 0.1457, 0.25, 0.8855], ["Al", "4c", 0.2724, 0.25, 0.4902]], "relaxed_in": "r²SCAN", "starting_structure": "a calculated one from the Alexandria database"}, "values": {"plasma_frequency_eV": 2.57, "rms_fermi_velocity_1e5_m_per_s": 2.78, "resistivity_times_mean_free_path_1e-16_ohm_m2": 21.9, "lowest_plasma_frequency_eV": 1.78, "highest_plasma_frequency_eV": 3.59, "resistivity_times_mean_free_path_along_best_axis_1e-16_ohm_m2": 11.7, "resistivity_times_mean_free_path_along_worst_axis_1e-16_ohm_m2": 43.1}, "ground_state": {"method": "r²SCAN", "program": "dft", "energy_above_hull_meV_per_atom": 69, "magnetic_order": "none"}, "notes_on_the_results": {"notes": ["The plasma frequency is 3.59 eV along b, 1.93 along c and 1.78 along a, with a root mean square of 2.57. On their own k-mesh, these sums have 0.80 states per eV and atom at the Fermi level.", "The resistivity times λ is 11.7 × 10⁻¹⁶ Ω m² along b, 35.5 along c and 43.1 along a, with a harmonic mean of 21.9."]}, "run_times": {"this_property": ["r²SCAN single point with band energies, 7 runs (20 atoms, 108 k-points): from 44 s (bands at 36 k-points) to 97 s (bands at 517 k-points) on 16 vCPUs (Intel Xeon), summing to 8.6 min.", "BoltzTraP2, band interpolation and Boltzmann transport, 4 runs (20 atoms): from 3 s (14 bands, 36 irreducible k-points) to 5 s (15 bands, 517 irreducible k-points) on 4 vCPUs (AMD EPYC), summing to 15 s.", "Together these used 2.3 vCPU-hours."]}}